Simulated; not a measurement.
{"formula": "AcPuSe2", "space_group": "R-3m", "property": "band gap", "method": {"name": "HSE06, without phonons or spin–orbit coupling", "program": "dft", "known_error": "In our tests HSE06 left no gap in two magnets that are measured to have one of about 1 eV or more."}, "notes": ["The calculation keeps the crystal's symmetry, so it could miss a gap that needs orbitals or charges to order, or atoms to pair.", "The remaining notes are on the crystal's structure and ground state.", "A partly filled 5f shell has several states in r²SCAN, and a calculation can end in one that is up to 0.1 eV per atom above the lowest, with another gap and another ranking of the magnetic orders. In our tests, r²SCAN's volumes for metals with moments on plutonium ran from 6% too small to 10% too large.", "The ground state's moments on plutonium are the spins alone, without the orbital moments that spin–orbit coupling brings. The real moments on plutonium, and their order, may be quite different, and in many such metals they vanish.", "DFT can miss strong correlation in the 5f bands of plutonium, so the real states at the Fermi level may be quite different.", "r²SCAN+rVV10 can give a metal moments that are too large, or that the real one lacks, and can choose the wrong order."], "caution": "Some of these results are doubtful; see the notes after them.", "values": {"band_gap_eV": 0.0}, "structure": {"cell": {"a": 4.296, "c": 21.326}, "sites": [["Ac", "3a", 0, 0, 0], ["Pu", "3b", 0, 0, 0.5], ["Se", "6c", 0, 0, 0.2438]], "relaxed_in": "r²SCAN+rVV10", "starting_structure": "a calculated one from the Alexandria database"}, "ground_state": {"method": "r²SCAN+rVV10", "program": "dft", "energy_above_hull_meV_per_atom": 13, "band_gap_eV": 0.0, "band_gap_with_spin_orbit_eV": 0.0, "magnetic_order": "ferromagnetic"}, "notes_on_the_results": {"notes": ["Neither spin has a gap at the Fermi level in HSE06.", "HSE06's state is the lower of two that were found with the d or f orbitals filled differently, by 47 meV per atom.", "The remaining notes are on the crystal's structure and ground state.", "Spin–orbit coupling takes the ground state's density of states at the Fermi level from 0.78 to 0.96 per eV per atom. So large a change may come from a sharp peak, and is then unreliable."]}, "run_times": {"this_property": ["HSE06 single point with band energies, 4 runs (4 atoms, 196 k-points, bands at 10 k-points, spin-polarised): 15 to 35 min each on 16 vCPUs (Intel Xeon), summing to 85 min.", "PBEsol+U single point, 3 runs (4 atoms, 25 k-points, spin-polarised): 3 to 10 s each on 4 vCPUs, summing to 18 s.", "PBEsol+U search for the lowest filling of the orbitals (4 atoms, 25 k-points, spin-polarised, light settings): 13 s on 4 vCPUs (Intel Xeon).", "Together these used 23 vCPU-hours."]}}